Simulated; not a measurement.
{"material": "amorphous Ta₀.₈Zn₀.₂O₂.₂ on GaN", "family": "amorphous insulators on GaN and silicon carbide", "design": {"channel": "GaN", "host": "Ta", "guest": "Zn", "share": 0.2, "nitrogen": 0}, "what": "one periodic stack of amorphous Ta₀.₈Zn₀.₂O₂.₂ and GaN(0001), with two interfaces", "formula": "Ga120Ta28Zn7H18N120O86", "method": "Quenched from the melt with the learned potential PET-MAD, and partly relaxed in r²SCAN with the channel's inner planes held. The barriers use this stack's line-up, HSE06 edges for the channel, and dielectric-dependent PBE0 edges for the vibrating glass. The channel is two mirrored halves, whose backs are capped with hydrogen and face each other across a gap.", "check_against_measurements": {"summary": "Barriers for holes were compared with 18 photoemission values from three groups, mostly of simple oxides on GaN. A change of insulator within one group's values was 0.63 eV off, against 1.03 eV for predicting no change, but among the metal oxides alone it was hardly better than predicting no change. Barriers for electrons failed the same check (1.6 eV off, no better than no change), and oxynitrides, the interface's own dipole and the other properties are unchecked.", "properties": {"barrier for holes": {"bar": "missed, with an error in a change of 0.63 eV, where 0.5 was allowed and predicting no change gives 1.03", "least_change_taken_as_resolved": "0.65 eV"}}, "failed": {"barrier for electrons": "an error in a change of 1.63 eV, against a bar of 0.50 and 1.60 for predicting no change"}}, "known_limit": "Against 12 measured cases on GaN and SiC, ten of this method's conduction edges were within about 0.8 eV, as often high as low. MgO's was about 3 eV too low, and that of an oxide of Al and Ti 1.5 eV too high. So a change in the barrier for electrons between insulators was no better than predicting none.", "caveats": ["By our own rule, a cell is partly crystallised if its cations' strongest Bragg peak is over half a perfect crystal's. Glassy ones have 0.15 to 0.4 of it, and some lie between.", "The hybrid's gaps of these glasses can miss those of real films by about 2 eV either way. Silica's is 9.9 eV against a measured 8.9 (Afanas'ev and Stesmans, 2000), and MgO's barriers on GaN are 2.3 eV for holes and 0.1 for electrons, against a measured 1.2 and 2.8 (Supardan and colleagues, 2019)."], "against_photoemission": "This very pair wasn't compared. In the check's Ta₂O₅ on GaN, the insulator's conduction edge over the channel's valence edge is 0.78 eV above one group's measured value, and the barrier for holes is 0.44 eV above one group's measured value. This design may miss by another amount.", "quench_ps": 13.8, "partly_crystallised": false, "strongest_bragg_peak_of_the_cations": 0.27, "barriers_ev": {"electrons": 1.712, "holes": 0.792}, "r2scan_gap_at_one_k_point_ev": 2.238, "largest_force_left_ev_angstrom": 0.069, "structure_from_learned_potential": {"lattice_angstrom": [[9.567, 5.524, 0.0], [-9.567, 5.524, 0.0], [0.0, 0.0, 48.13]], "sites_fractional": [["Ga", 0.0017, 0.499, 0.5836], ["Ga", 0.1666, 0.8333, 0.5831], ["Ga", 0.0023, 0.9996, 0.5829], ["Ga", 0.1683, 0.3342, 0.5828], ["Ga", 0.3329, 0.6662, 0.5838], ["Ga", 0.3391, 0.1694, 0.5829], ["Ga", 0.5049, 0.5018, 0.5829], ["Ga", 0.6708, 0.8365, 0.5836], ["Ga", 0.5018, 0.0041, 0.5828], ["Ga", 0.6712, 0.3321, 0.5811], ["Ga", 0.8369, 0.6699, 0.5835], ["Ga", 0.8359, 0.1676, 0.5798], ["N", 0.1667, 0.6665, 0.5701], ["N", 0.332, 0.9997, 0.5696], ["N", 0.17, 0.1679, 0.5704], ["N", 0.3373, 0.5015, 0.5701], ["N", 0.5006, 0.834, 0.5713], ["N", 0.5054, 0.3363, 0.5692], ["N", 0.6696, 0.669, 0.5697], ["N", 0.8364, 0.9999, 0.5691], ["N", 0.6684, 0.1654, 0.5677], ["N", 0.8377, 0.5031, 0.5702], ["N", 0.0014, 0.8338, 0.5691], ["N", 0.0043, 0.3361, 0.5687], ["Ga", 0.1665, 0.6666, 0.5294], ["Ga", 0.3328, 0.9998, 0.5292], ["Ga", 0.167, 0.1667, 0.5294], ["Ga", 0.3341, 0.5004, 0.5294], ["Ga", 0.5002, 0.8334, 0.5298], ["Ga", 0.5006, 0.3339, 0.5289], ["Ga", 0.6672, 0.667, 0.5293], ["Ga", 0.8337, 0.9993, 0.5288], ["Ga", 0.6664, 0.1662, 0.5281], ["Ga", 0.8345, 0.501, 0.5293], ["Ga", 0.0001, 0.8333, 0.529], ["Ga", 0.0011, 0.3343, 0.5286], ["N", 0.0, 0.5, 0.5157], ["N", 0.1667, 0.8333, 0.5157], ["N", 0.0, 0.0, 0.5157], ["N", 0.1667, 0.3333, 0.5157], ["N", 0.3333, 0.6667, 0.5157], ["N", 0.3333, 0.1667, 0.5157], ["N", 0.5, 0.5, 0.5157], ["N", 0.6667, 0.8333, 0.5157], ["N", 0.5, 0.0, 0.5157], ["N", 0.6667, 0.3333, 0.5157], ["N", 0.8333, 0.6667, 0.5157], ["N", 0.8333, 0.1667, 0.5157], ["Ga", 0.0, 0.5, 0.475], ["Ga", 0.1667, 0.8333, 0.475], ["Ga", 0.0, 0.0, 0.475], ["Ga", 0.1667, 0.3333, 0.475], ["Ga", 0.3333, 0.6667, 0.475], ["Ga", 0.3333, 0.1667, 0.475], ["Ga", 0.5, 0.5, 0.475], ["Ga", 0.6667, 0.8333, 0.475], ["Ga", 0.5, 0.0, 0.475], ["Ga", 0.6667, 0.3333, 0.475], ["Ga", 0.8333, 0.6667, 0.475], ["Ga", 0.8333, 0.1667, 0.475], ["N", 0.1667, 0.6667, 0.4617], ["N", 0.3333, 1.0, 0.4617], ["N", 0.1667, 0.1667, 0.4617], ["N", 0.3333, 0.5, 0.4617], ["N", 0.5, 0.8333, 0.4617], ["N", 0.5, 0.3333, 0.4617], ["N", 0.6667, 0.6667, 0.4617], ["N", 0.8333, 1.0, 0.4617], ["N", 0.6667, 0.1667, 0.4617], ["N", 0.8333, 0.5, 0.4617], ["N", 0.0, 0.8333, 0.4617], ["N", 1.0, 0.3333, 0.4617], ["Ga", 0.1667, 0.6667, 0.4211], ["Ga", 0.3333, 1.0, 0.4211], ["Ga", 0.1667, 0.1667, 0.4211], ["Ga", 0.3333, 0.5, 0.4211], ["Ga", 0.5, 0.8333, 0.4211], ["Ga", 0.5, 0.3333, 0.4211], ["Ga", 0.6667, 0.6667, 0.4211], ["Ga", 0.8333, 1.0, 0.4211], ["Ga", 0.6667, 0.1667, 0.4211], ["Ga", 0.8333, 0.5, 0.4211], ["Ga", 0.0, 0.8333, 0.4211], ["Ga", 1.0, 0.3333, 0.4211], ["N", 0.0, 0.5, 0.4078], ["N", 0.1667, 0.8333, 0.4078], ["N", 0.0, 0.0, 0.4078], ["N", 0.1667, 0.3333, 0.4078], ["N", 0.3333, 0.6667, 0.4078], ["N", 0.3333, 0.1667, 0.4078], ["N", 0.5, 0.5, 0.4078], ["N", 0.6667, 0.8333, 0.4078], ["N", 0.5, 0.0, 0.4078], ["N", 0.6667, 0.3333, 0.4078], ["N", 0.8333, 0.6667, 0.4078], ["N", 0.8333, 0.1667, 0.4078], ["Ga", 0.0, 0.5, 0.3671], ["Ga", 0.1667, 0.8333, 0.3671], ["Ga", 0.0, 0.0, 0.3671], ["Ga", 0.1667, 0.3333, 0.3671], ["Ga", 0.3333, 0.6667, 0.3671], ["Ga", 0.3333, 0.1667, 0.3671], ["Ga", 0.5, 0.5, 0.3671], ["Ga", 0.6667, 0.8333, 0.3671], ["Ga", 0.5, 0.0, 0.3671], ["Ga", 0.6667, 0.3333, 0.3671], ["Ga", 0.8333, 0.6667, 0.3671], ["Ga", 0.8333, 0.1667, 0.3671], ["N", 0.1667, 0.6667, 0.3538], ["N", 0.3333, 1.0, 0.3538], ["N", 0.1667, 0.1667, 0.3538], ["N", 0.3333, 0.5, 0.3538], ["N", 0.5, 0.8333, 0.3538], ["N", 0.5, 0.3333, 0.3538], ["N", 0.6667, 0.6667, 0.3538], ["N", 0.8333, 1.0, 0.3538], ["N", 0.6667, 0.1667, 0.3538], ["N", 0.8333, 0.5, 0.3538], ["N", 0.0, 0.8333, 0.3538], ["N", 1.0, 0.3333, 0.3538], ["H", 0.3333, 1.0, 0.3326], ["H", 0.1667, 0.1667, 0.3326], ["H", 0.3333, 0.5, 0.3326], ["H", 0.5, 0.8333, 0.3326], ["H", 0.6667, 0.6667, 0.3326], ["H", 0.6667, 0.1667, 0.3326], ["H", 0.8333, 0.5, 0.3326], ["H", 0.0, 0.8333, 0.3326], ["H", 1.0, 0.3333, 0.3326], ["Ga", 0.9964, 0.4982, 0.0004], ["Ga", 0.1667, 0.8348, 0.0024], ["Ga", 0.999, 0.0039, 0.0028], ["Ga", 0.163, 0.3292, 0.0016], ["Ga", 0.3305, 0.6666, 0.9995], ["Ga", 0.3364, 0.1648, 0.0013], ["Ga", 0.4965, 0.495, 0.9996], ["Ga", 0.6654, 0.8348, 0.0003], ["Ga", 0.5021, 0.0003, 0.0007], ["Ga", 0.6671, 0.3335, 0.999], ["Ga", 0.8336, 0.6712, 0.0], ["Ga", 0.8325, 0.1671, 0.9999], ["N", 0.1638, 0.6647, 0.013], ["N", 0.3353, 0.9978, 0.0144], ["N", 0.1708, 0.1665, 0.0144], ["N", 0.3314, 0.4994, 0.0122], ["N", 0.4964, 0.8307, 0.0134], ["N", 0.5024, 0.3342, 0.0136], ["N", 0.6623, 0.6651, 0.012], ["N", 0.8307, 0.0009, 0.0142], ["N", 0.6674, 0.1684, 0.0137], ["N", 0.8309, 0.5029, 0.0128], ["N", 0.9993, 0.8357, 0.0146], ["N", 0.9981, 0.3328, 0.0139], ["Ga", 0.1663, 0.6659, 0.0539], ["Ga", 0.3341, 0.9999, 0.0545], ["Ga", 0.1677, 0.1666, 0.0546], ["Ga", 0.3335, 0.5002, 0.0535], ["Ga", 0.4994, 0.8331, 0.0539], ["Ga", 0.5011, 0.3337, 0.0539], ["Ga", 0.6661, 0.6664, 0.0534], ["Ga", 0.8326, 0.0004, 0.0543], ["Ga", 0.6671, 0.1673, 0.0539], ["Ga", 0.8326, 0.5002, 0.0536], ["Ga", 0.9997, 0.8333, 0.0546], ["Ga", 0.9992, 0.3329, 0.0541], ["N", 0.0, 0.5, 0.0673], ["N", 0.1667, 0.8333, 0.0673], ["N", 0.0, 0.0, 0.0673], ["N", 0.1667, 0.3333, 0.0673], ["N", 0.3333, 0.6667, 0.0673], ["N", 0.3333, 0.1667, 0.0673], ["N", 0.5, 0.5, 0.0673], ["N", 0.6667, 0.8333, 0.0673], ["N", 0.5, 0.0, 0.0673], ["N", 0.6667, 0.3333, 0.0673], ["N", 0.8333, 0.6667, 0.0673], ["N", 0.8333, 0.1667, 0.0673], ["Ga", 0.0, 0.5, 0.1079], ["Ga", 0.1667, 0.8333, 0.1079], ["Ga", 0.0, 0.0, 0.1079], ["Ga", 0.1667, 0.3333, 0.1079], ["Ga", 0.3333, 0.6667, 0.1079], ["Ga", 0.3333, 0.1667, 0.1079], ["Ga", 0.5, 0.5, 0.1079], ["Ga", 0.6667, 0.8333, 0.1079], ["Ga", 0.5, 0.0, 0.1079], ["Ga", 0.6667, 0.3333, 0.1079], ["Ga", 0.8333, 0.6667, 0.1079], ["Ga", 0.8333, 0.1667, 0.1079], ["N", 0.1667, 0.6667, 0.1212], ["N", 0.3333, 1.0, 0.1212], ["N", 0.1667, 0.1667, 0.1212], ["N", 0.3333, 0.5, 0.1212], ["N", 0.5, 0.8333, 0.1212], ["N", 0.5, 0.3333, 0.1212], ["N", 0.6667, 0.6667, 0.1212], ["N", 0.8333, 1.0, 0.1212], ["N", 0.6667, 0.1667, 0.1212], ["N", 0.8333, 0.5, 0.1212], ["N", 0.0, 0.8333, 0.1212], ["N", 1.0, 0.3333, 0.1212], ["Ga", 0.1667, 0.6667, 0.1619], ["Ga", 0.3333, 1.0, 0.1619], ["Ga", 0.1667, 0.1667, 0.1619], ["Ga", 0.3333, 0.5, 0.1619], ["Ga", 0.5, 0.8333, 0.1619], ["Ga", 0.5, 0.3333, 0.1619], ["Ga", 0.6667, 0.6667, 0.1619], ["Ga", 0.8333, 1.0, 0.1619], ["Ga", 0.6667, 0.1667, 0.1619], ["Ga", 0.8333, 0.5, 0.1619], ["Ga", 0.0, 0.8333, 0.1619], ["Ga", 1.0, 0.3333, 0.1619], ["N", 0.0, 0.5, 0.1752], ["N", 0.1667, 0.8333, 0.1752], ["N", 0.0, 0.0, 0.1752], ["N", 0.1667, 0.3333, 0.1752], ["N", 0.3333, 0.6667, 0.1752], ["N", 0.3333, 0.1667, 0.1752], ["N", 0.5, 0.5, 0.1752], ["N", 0.6667, 0.8333, 0.1752], ["N", 0.5, 0.0, 0.1752], ["N", 0.6667, 0.3333, 0.1752], ["N", 0.8333, 0.6667, 0.1752], ["N", 0.8333, 0.1667, 0.1752], ["Ga", 0.0, 0.5, 0.2158], ["Ga", 0.1667, 0.8333, 0.2158], ["Ga", 0.0, 0.0, 0.2158], ["Ga", 0.1667, 0.3333, 0.2158], ["Ga", 0.3333, 0.6667, 0.2158], ["Ga", 0.3333, 0.1667, 0.2158], ["Ga", 0.5, 0.5, 0.2158], ["Ga", 0.6667, 0.8333, 0.2158], ["Ga", 0.5, 0.0, 0.2158], ["Ga", 0.6667, 0.3333, 0.2158], ["Ga", 0.8333, 0.6667, 0.2158], ["Ga", 0.8333, 0.1667, 0.2158], ["N", 0.1667, 0.6667, 0.2291], ["N", 0.3333, 1.0, 0.2291], ["N", 0.1667, 0.1667, 0.2291], ["N", 0.3333, 0.5, 0.2291], ["N", 0.5, 0.8333, 0.2291], ["N", 0.5, 0.3333, 0.2291], ["N", 0.6667, 0.6667, 0.2291], ["N", 0.8333, 1.0, 0.2291], ["N", 0.6667, 0.1667, 0.2291], ["N", 0.8333, 0.5, 0.2291], ["N", 0.0, 0.8333, 0.2291], ["N", 1.0, 0.3333, 0.2291], ["H", 0.3333, 1.0, 0.2503], ["H", 0.1667, 0.1667, 0.2503], ["H", 0.3333, 0.5, 0.2503], ["H", 0.5, 0.8333, 0.2503], ["H", 0.6667, 0.6667, 0.2503], ["H", 0.6667, 0.1667, 0.2503], ["H", 0.8333, 0.5, 0.2503], ["H", 0.0, 0.8333, 0.2503], ["H", 1.0, 0.3333, 0.2503], ["Zn", 0.1684, 0.7529, 0.6916], ["Ta", 0.386, 0.0923, 0.7007], ["Ta", 0.8162, 0.6295, 0.8944], ["O", 0.4393, 0.5945, 0.9164], ["O", 0.1288, 0.2815, 0.965], ["Ta", 0.0197, 0.8526, 0.6452], ["O", 0.1603, 0.9926, 0.8593], ["O", 0.8317, 0.7442, 0.8027], ["Ta", 0.6683, 0.6729, 0.6432], ["O", 0.836, 0.4714, 0.9106], ["O", 0.7041, 0.4629, 0.8099], ["O", 0.9912, 0.7148, 0.6763], ["O", 0.7023, 0.0002, 0.8753], ["O", 0.9979, 0.2657, 0.803], ["O", 0.0377, 0.1878, 0.7226], ["O", 0.1916, 0.571, 0.9021], ["O", 0.7508, 0.8953, 0.7687], ["O", 0.8463, 0.948, 0.836], ["O", 0.2606, 0.1593, 0.718], ["O", 0.8423, 0.1705, 0.6177], ["O", 0.3163, 0.6697, 0.9608], ["O", 0.9966, 0.3699, 0.6694], ["O", 0.2782, 0.9088, 0.7132], ["O", 0.691, 0.7299, 0.721], ["O", 0.7804, 0.1315, 0.6659], ["O", 0.4668, 0.2719, 0.9135], ["O", 0.2749, 0.4312, 0.8633], ["O", 0.0014, 0.1163, 0.6728], ["O", 0.668, 0.1637, 0.9208], ["O", 0.9979, 0.9853, 0.6213], ["O", 0.3643, 0.142, 0.8208], ["Ta", 0.9078, 0.2059, 0.699], ["Ta", 0.8842, 0.6209, 0.8185], ["O", 0.6956, 0.308, 0.6678], ["O", 0.9916, 0.7499, 0.9129], ["O", 0.5556, 0.6747, 0.8066], ["Ta", 0.7269, 0.8389, 0.8052], ["Ta", 0.6507, 0.87, 0.7331], ["O", 0.1361, 0.8257, 0.6211], ["Ta", 0.4799, 0.1349, 0.9375], ["O", 0.4189, 0.242, 0.6712], ["Ta", 0.1717, 0.4905, 0.6443], ["O", 0.3776, 0.2062, 0.6204], ["O", 0.2896, 0.6374, 0.6214], ["O", 0.8439, 0.596, 0.8575], ["Ta", 0.5099, 0.3135, 0.8052], ["O", 0.347, 0.9904, 0.9168], ["Ta", 0.4124, 0.5563, 0.8343], ["O", 0.5268, 0.0159, 0.9623], ["O", 0.4701, 0.4227, 0.8319], ["O", 0.3803, 0.4866, 0.7198], ["Ta", 0.3913, 0.611, 0.6935], ["O", 0.8059, 0.5466, 0.721], ["O", 0.4682, 0.7717, 0.7172], ["Ta", 0.1212, 0.3795, 0.8856], ["Ta", 0.6758, 0.9955, 0.9369], ["Ta", 0.5292, 0.0078, 0.7895], ["O", 0.3419, 0.9156, 0.7961], ["Ta", 0.0759, 0.0578, 0.7018], ["O", 0.8381, 0.6873, 0.6221], ["Ta", 0.3515, 0.6908, 0.9234], ["O", 0.1513, 0.9918, 0.6708], ["O", 0.235, 0.3233, 0.9158], ["O", 0.5082, 0.868, 0.9157], ["O", 0.2563, 0.5375, 0.8132], ["O", 0.6745, 0.319, 0.9604], ["Ta", 0.8224, 0.6912, 0.7007], ["Ta", 0.018, 0.8592, 0.9451], ["Ta", 0.8588, 0.9879, 0.8745], ["O", 0.8523, 0.3042, 0.7198], ["O", 0.3643, 0.9084, 0.8539], ["Ta", 0.517, 0.1848, 0.6439], ["O", 0.3704, 0.1547, 0.9645], ["O", 0.0151, 0.4015, 0.8568], ["O", 0.9958, 0.4648, 0.6228], ["O", 0.4735, 0.4558, 0.9612], ["O", 0.1035, 0.037, 0.9208], ["Zn", 0.7119, 0.3509, 0.7113], ["O", 0.156, 0.8511, 0.9642], ["O", 0.8212, 0.8061, 0.8865], ["O", 0.5321, 0.2017, 0.7235], ["O", 0.5654, 0.9632, 0.7551], ["O", 0.9913, 0.0081, 0.9641], ["O", 0.0761, 0.7758, 0.8228], ["O", 0.9636, 0.5149, 0.8026], ["O", 0.8567, 0.7205, 0.9627], ["Zn", 0.228, 0.0216, 0.8942], ["O", 0.967, 0.8817, 0.7167], ["Zn", 0.3461, 0.3332, 0.6443], ["O", 0.0216, 0.1709, 0.8806], ["Ta", 0.0442, 0.1694, 0.9347], ["O", 0.2921, 0.4449, 0.6662], ["O", 0.2311, 0.6261, 0.6795], ["Ta", 0.2511, 0.9451, 0.8322], ["O", 0.8411, 0.83, 0.6644], ["O", 0.614, 0.9413, 0.815], ["O", 0.5947, 0.1972, 0.7938], ["O", 0.5362, 0.6887, 0.6677], ["O", 0.4996, 0.0443, 0.6192], ["Ta", 0.0582, 0.4286, 0.8178], ["Ta", 0.4444, 0.4238, 0.9241], ["O", 0.9845, 0.3075, 0.9196], ["Zn", 0.5259, 0.8926, 0.8573], ["O", 0.6601, 0.8649, 0.9629], ["Ta", 0.8367, 0.3475, 0.937], ["O", 0.8256, 0.1633, 0.961], ["O", 0.6312, 0.5399, 0.9071], ["O", 0.4862, 0.7015, 0.8588], ["O", 0.8474, 0.0218, 0.92], ["O", 0.6908, 0.3162, 0.6189], ["O", 0.5269, 0.5179, 0.6218], ["O", 0.4406, 0.3392, 0.7732], ["O", 0.7659, 0.0151, 0.7116], ["O", 0.9625, 0.469, 0.963], ["Ta", 0.8324, 0.2982, 0.6439], ["O", 0.4685, 0.0427, 0.671], ["Zn", 0.8492, 0.0154, 0.6423], ["Zn", 0.3673, 0.3336, 0.738], ["O", 0.6899, 0.8377, 0.622], ["O", 0.176, 0.3487, 0.6213], ["O", 0.6899, 0.5705, 0.6732]]}, "structure_after_r2scan": {"lattice_angstrom": [[9.567, 5.524, 0.0], [-9.567, 5.524, 0.0], [0.0, 0.0, 48.13]], "sites_fractional": [["Ga", 0.0005, 0.4985, 0.5836], ["Ga", 0.1661, 0.8341, 0.5833], ["Ga", 0.0019, 0.0002, 0.5834], ["Ga", 0.1674, 0.334, 0.5834], ["Ga", 0.331, 0.6647, 0.5841], ["Ga", 0.3372, 0.1692, 0.5822], ["Ga", 0.5053, 0.5023, 0.5822], ["Ga", 0.6703, 0.8362, 0.5838], ["Ga", 0.5006, 0.0044, 0.5829], ["Ga", 0.6695, 0.3323, 0.5808], ["Ga", 0.8367, 0.6707, 0.5834], ["Ga", 0.8352, 0.1678, 0.5796], ["N", 0.1657, 0.6667, 0.5704], ["N", 0.3314, 0.9995, 0.5694], ["N", 0.1684, 0.1682, 0.5703], ["N", 0.3361, 0.5009, 0.5702], ["N", 0.4994, 0.8336, 0.5716], ["N", 0.5044, 0.336, 0.5688], ["N", 0.6707, 0.6706, 0.5692], ["N", 0.8361, 0.0001, 0.5692], ["N", 0.6674, 0.1656, 0.5677], ["N", 0.8369, 0.5033, 0.5703], ["N", 0.0015, 0.8349, 0.5692], ["N", 0.0042, 0.3366, 0.5688], ["Ga", 0.1664, 0.6668, 0.5296], ["Ga", 0.3327, 0.9997, 0.5291], ["Ga", 0.1666, 0.1668, 0.5295], ["Ga", 0.3336, 0.5001, 0.5295], ["Ga", 0.5, 0.8333, 0.53], ["Ga", 0.5005, 0.3339, 0.5287], ["Ga", 0.6677, 0.6675, 0.5291], ["Ga", 0.8337, 0.9992, 0.5289], ["Ga", 0.6662, 0.1661, 0.5281], ["Ga", 0.8344, 0.5012, 0.5293], ["Ga", 0.0001, 0.8336, 0.5292], ["Ga", 0.0013, 0.3345, 0.5287], ["N", 0.0, 0.5, 0.5157], ["N", 0.1667, 0.8333, 0.5157], ["N", 0.0, 0.0, 0.5157], ["N", 0.1667, 0.3333, 0.5157], ["N", 0.3333, 0.6667, 0.5157], ["N", 0.3333, 0.1667, 0.5157], ["N", 0.5, 0.5, 0.5157], ["N", 0.6667, 0.8333, 0.5157], ["N", 0.5, 0.0, 0.5157], ["N", 0.6667, 0.3333, 0.5157], ["N", 0.8333, 0.6667, 0.5157], ["N", 0.8333, 0.1667, 0.5157], ["Ga", 0.0, 0.5, 0.475], ["Ga", 0.1667, 0.8333, 0.475], ["Ga", 0.0, 0.0, 0.475], ["Ga", 0.1667, 0.3333, 0.475], ["Ga", 0.3333, 0.6667, 0.475], ["Ga", 0.3333, 0.1667, 0.475], ["Ga", 0.5, 0.5, 0.475], ["Ga", 0.6667, 0.8333, 0.475], ["Ga", 0.5, 0.0, 0.475], ["Ga", 0.6667, 0.3333, 0.475], ["Ga", 0.8333, 0.6667, 0.475], ["Ga", 0.8333, 0.1667, 0.475], ["N", 0.1667, 0.6667, 0.4617], ["N", 0.3333, 1.0, 0.4617], ["N", 0.1667, 0.1667, 0.4617], ["N", 0.3333, 0.5, 0.4617], ["N", 0.5, 0.8333, 0.4617], ["N", 0.5, 0.3333, 0.4617], ["N", 0.6667, 0.6667, 0.4617], ["N", 0.8333, 1.0, 0.4617], ["N", 0.6667, 0.1667, 0.4617], ["N", 0.8333, 0.5, 0.4617], ["N", 0.0, 0.8333, 0.4617], ["N", 1.0, 0.3333, 0.4617], ["Ga", 0.1667, 0.6667, 0.4211], ["Ga", 0.3333, 1.0, 0.4211], ["Ga", 0.1667, 0.1667, 0.4211], ["Ga", 0.3333, 0.5, 0.4211], ["Ga", 0.5, 0.8333, 0.4211], ["Ga", 0.5, 0.3333, 0.4211], ["Ga", 0.6667, 0.6667, 0.4211], ["Ga", 0.8333, 1.0, 0.4211], ["Ga", 0.6667, 0.1667, 0.4211], ["Ga", 0.8333, 0.5, 0.4211], ["Ga", 0.0, 0.8333, 0.4211], ["Ga", 1.0, 0.3333, 0.4211], ["N", 0.0, 0.5, 0.4078], ["N", 0.1667, 0.8333, 0.4078], ["N", 0.0, 0.0, 0.4078], ["N", 0.1667, 0.3333, 0.4078], ["N", 0.3333, 0.6667, 0.4078], ["N", 0.3333, 0.1667, 0.4078], ["N", 0.5, 0.5, 0.4078], ["N", 0.6667, 0.8333, 0.4078], ["N", 0.5, 0.0, 0.4078], ["N", 0.6667, 0.3333, 0.4078], ["N", 0.8333, 0.6667, 0.4078], ["N", 0.8333, 0.1667, 0.4078], ["Ga", 0.0, 0.5, 0.3671], ["Ga", 0.1667, 0.8333, 0.3671], ["Ga", 0.0, 0.0, 0.3671], ["Ga", 0.1667, 0.3333, 0.3671], ["Ga", 0.3333, 0.6667, 0.3671], ["Ga", 0.3333, 0.1667, 0.3671], ["Ga", 0.5, 0.5, 0.3671], ["Ga", 0.6667, 0.8333, 0.3671], ["Ga", 0.5, 0.0, 0.3671], ["Ga", 0.6667, 0.3333, 0.3671], ["Ga", 0.8333, 0.6667, 0.3671], ["Ga", 0.8333, 0.1667, 0.3671], ["N", 0.1667, 0.6667, 0.3538], ["N", 0.3333, 1.0, 0.3538], ["N", 0.1667, 0.1667, 0.3538], ["N", 0.3333, 0.5, 0.3538], ["N", 0.5, 0.8333, 0.3538], ["N", 0.5, 0.3333, 0.3538], ["N", 0.6667, 0.6667, 0.3538], ["N", 0.8333, 1.0, 0.3538], ["N", 0.6667, 0.1667, 0.3538], ["N", 0.8333, 0.5, 0.3538], ["N", 0.0, 0.8333, 0.3538], ["N", 1.0, 0.3333, 0.3538], ["H", 0.3333, 1.0, 0.3326], ["H", 0.1667, 0.1667, 0.3326], ["H", 0.3333, 0.5, 0.3326], ["H", 0.5, 0.8333, 0.3326], ["H", 0.6667, 0.6667, 0.3326], ["H", 0.6667, 0.1667, 0.3326], ["H", 0.8333, 0.5, 0.3326], ["H", 0.0, 0.8333, 0.3326], ["H", 1.0, 0.3333, 0.3326], ["Ga", 0.9952, 0.4967, 0.9999], ["Ga", 0.1654, 0.8337, 0.002], ["Ga", 0.9978, 0.002, 0.0024], ["Ga", 0.1623, 0.3283, 0.0015], ["Ga", 0.3297, 0.6664, 0.999], ["Ga", 0.3358, 0.1634, 0.0013], ["Ga", 0.4955, 0.493, 0.999], ["Ga", 0.6648, 0.8332, 0.0003], ["Ga", 0.5015, 0.9989, 0.0009], ["Ga", 0.6661, 0.3321, 0.9986], ["Ga", 0.8329, 0.6705, 0.9995], ["Ga", 0.8324, 0.1658, 0.9997], ["N", 0.1628, 0.6637, 0.0127], ["N", 0.3345, 0.996, 0.0144], ["N", 0.1698, 0.165, 0.0142], ["N", 0.3312, 0.4991, 0.0119], ["N", 0.496, 0.8294, 0.0134], ["N", 0.5017, 0.333, 0.0135], ["N", 0.6613, 0.6632, 0.0119], ["N", 0.8301, 0.9998, 0.0142], ["N", 0.6674, 0.1676, 0.0135], ["N", 0.8301, 0.5019, 0.0125], ["N", 0.9985, 0.8345, 0.0145], ["N", 0.9973, 0.332, 0.0139], ["Ga", 0.1661, 0.6659, 0.0537], ["Ga", 0.3339, 0.9996, 0.0544], ["Ga", 0.1675, 0.1664, 0.0545], ["Ga", 0.3335, 0.5004, 0.0533], ["Ga", 0.4992, 0.8329, 0.0538], ["Ga", 0.5011, 0.3337, 0.0538], ["Ga", 0.6659, 0.666, 0.0533], ["Ga", 0.8326, 0.0005, 0.0543], ["Ga", 0.6672, 0.1673, 0.0538], ["Ga", 0.8324, 0.5001, 0.0534], ["Ga", 0.9995, 0.8332, 0.0545], ["Ga", 0.999, 0.3329, 0.0541], ["N", 0.0, 0.5, 0.0673], ["N", 0.1667, 0.8333, 0.0673], ["N", 0.0, 0.0, 0.0673], ["N", 0.1667, 0.3333, 0.0673], ["N", 0.3333, 0.6667, 0.0673], ["N", 0.3333, 0.1667, 0.0673], ["N", 0.5, 0.5, 0.0673], ["N", 0.6667, 0.8333, 0.0673], ["N", 0.5, 0.0, 0.0673], ["N", 0.6667, 0.3333, 0.0673], ["N", 0.8333, 0.6667, 0.0673], ["N", 0.8333, 0.1667, 0.0673], ["Ga", 0.0, 0.5, 0.1079], ["Ga", 0.1667, 0.8333, 0.1079], ["Ga", 0.0, 0.0, 0.1079], ["Ga", 0.1667, 0.3333, 0.1079], ["Ga", 0.3333, 0.6667, 0.1079], ["Ga", 0.3333, 0.1667, 0.1079], ["Ga", 0.5, 0.5, 0.1079], ["Ga", 0.6667, 0.8333, 0.1079], ["Ga", 0.5, 0.0, 0.1079], ["Ga", 0.6667, 0.3333, 0.1079], ["Ga", 0.8333, 0.6667, 0.1079], ["Ga", 0.8333, 0.1667, 0.1079], ["N", 0.1667, 0.6667, 0.1212], ["N", 0.3333, 1.0, 0.1212], ["N", 0.1667, 0.1667, 0.1212], ["N", 0.3333, 0.5, 0.1212], ["N", 0.5, 0.8333, 0.1212], ["N", 0.5, 0.3333, 0.1212], ["N", 0.6667, 0.6667, 0.1212], ["N", 0.8333, 1.0, 0.1212], ["N", 0.6667, 0.1667, 0.1212], ["N", 0.8333, 0.5, 0.1212], ["N", 0.0, 0.8333, 0.1212], ["N", 1.0, 0.3333, 0.1212], ["Ga", 0.1667, 0.6667, 0.1619], ["Ga", 0.3333, 1.0, 0.1619], ["Ga", 0.1667, 0.1667, 0.1619], ["Ga", 0.3333, 0.5, 0.1619], ["Ga", 0.5, 0.8333, 0.1619], ["Ga", 0.5, 0.3333, 0.1619], ["Ga", 0.6667, 0.6667, 0.1619], ["Ga", 0.8333, 1.0, 0.1619], ["Ga", 0.6667, 0.1667, 0.1619], ["Ga", 0.8333, 0.5, 0.1619], ["Ga", 0.0, 0.8333, 0.1619], ["Ga", 1.0, 0.3333, 0.1619], ["N", 0.0, 0.5, 0.1752], ["N", 0.1667, 0.8333, 0.1752], ["N", 0.0, 0.0, 0.1752], ["N", 0.1667, 0.3333, 0.1752], ["N", 0.3333, 0.6667, 0.1752], ["N", 0.3333, 0.1667, 0.1752], ["N", 0.5, 0.5, 0.1752], ["N", 0.6667, 0.8333, 0.1752], ["N", 0.5, 0.0, 0.1752], ["N", 0.6667, 0.3333, 0.1752], ["N", 0.8333, 0.6667, 0.1752], ["N", 0.8333, 0.1667, 0.1752], ["Ga", 0.0, 0.5, 0.2158], ["Ga", 0.1667, 0.8333, 0.2158], ["Ga", 0.0, 0.0, 0.2158], ["Ga", 0.1667, 0.3333, 0.2158], ["Ga", 0.3333, 0.6667, 0.2158], ["Ga", 0.3333, 0.1667, 0.2158], ["Ga", 0.5, 0.5, 0.2158], ["Ga", 0.6667, 0.8333, 0.2158], ["Ga", 0.5, 0.0, 0.2158], ["Ga", 0.6667, 0.3333, 0.2158], ["Ga", 0.8333, 0.6667, 0.2158], ["Ga", 0.8333, 0.1667, 0.2158], ["N", 0.1667, 0.6667, 0.2291], ["N", 0.3333, 1.0, 0.2291], ["N", 0.1667, 0.1667, 0.2291], ["N", 0.3333, 0.5, 0.2291], ["N", 0.5, 0.8333, 0.2291], ["N", 0.5, 0.3333, 0.2291], ["N", 0.6667, 0.6667, 0.2291], ["N", 0.8333, 1.0, 0.2291], ["N", 0.6667, 0.1667, 0.2291], ["N", 0.8333, 0.5, 0.2291], ["N", 0.0, 0.8333, 0.2291], ["N", 1.0, 0.3333, 0.2291], ["H", 0.3333, 1.0, 0.2503], ["H", 0.1667, 0.1667, 0.2503], ["H", 0.3333, 0.5, 0.2503], ["H", 0.5, 0.8333, 0.2503], ["H", 0.6667, 0.6667, 0.2503], ["H", 0.6667, 0.1667, 0.2503], ["H", 0.8333, 0.5, 0.2503], ["H", 0.0, 0.8333, 0.2503], ["H", 1.0, 0.3333, 0.2503], ["Zn", 0.1712, 0.7461, 0.6914], ["Ta", 0.3671, 0.0872, 0.6995], ["Ta", 0.8109, 0.6255, 0.894], ["O", 0.4323, 0.5896, 0.9182], ["O", 0.1272, 0.2808, 0.9651], ["Ta", 0.0213, 0.8545, 0.6457], ["O", 0.1748, 0.0024, 0.8628], ["O", 0.8395, 0.7378, 0.7995], ["Ta", 0.6698, 0.6718, 0.6426], ["O", 0.8302, 0.4653, 0.9106], ["O", 0.7159, 0.4586, 0.8118], ["O", 0.994, 0.7162, 0.676], ["O", 0.7073, 0.0007, 0.8723], ["O", 0.9807, 0.2585, 0.8013], ["O", 0.0043, 0.1646, 0.7248], ["O", 0.1903, 0.5669, 0.9017], ["O", 0.7351, 0.8779, 0.7676], ["O", 0.8487, 0.9319, 0.8356], ["O", 0.2464, 0.1551, 0.719], ["O", 0.8391, 0.1712, 0.6174], ["O", 0.315, 0.6745, 0.9604], ["O", 0.9823, 0.3647, 0.6699], ["O", 0.2721, 0.9057, 0.7128], ["O", 0.6878, 0.7287, 0.7193], ["O", 0.769, 0.1252, 0.665], ["O", 0.4379, 0.2497, 0.9123], ["O", 0.2787, 0.4225, 0.8651], ["O", 0.9999, 0.1216, 0.6737], ["O", 0.6649, 0.1583, 0.921], ["O", 0.001, 0.9906, 0.6219], ["O", 0.3685, 0.1416, 0.8221], ["Ta", 0.8855, 0.1912, 0.6993], ["Ta", 0.8939, 0.6239, 0.8183], ["O", 0.6855, 0.3042, 0.6674], ["O", 0.9854, 0.7432, 0.9125], ["O", 0.5629, 0.6621, 0.8084], ["Ta", 0.7284, 0.8274, 0.8043], ["Ta", 0.6304, 0.8545, 0.7325], ["O", 0.1391, 0.8314, 0.6214], ["Ta", 0.4768, 0.1259, 0.9377], ["O", 0.4008, 0.2352, 0.67], ["Ta", 0.1621, 0.4877, 0.6453], ["O", 0.3666, 0.2019, 0.6197], ["O", 0.2816, 0.6275, 0.6214], ["O", 0.8465, 0.5999, 0.8576], ["Ta", 0.5211, 0.3117, 0.807], ["O", 0.3448, 0.9765, 0.9184], ["Ta", 0.4137, 0.5432, 0.8356], ["O", 0.5273, 0.0106, 0.9625], ["O", 0.4818, 0.418, 0.8353], ["O", 0.4106, 0.4716, 0.7168], ["Ta", 0.3911, 0.588, 0.693], ["O", 0.8027, 0.5441, 0.7209], ["O", 0.4456, 0.7423, 0.7186], ["Ta", 0.1184, 0.3751, 0.885], ["Ta", 0.6748, 0.9891, 0.937], ["Ta", 0.5291, 0.9997, 0.7903], ["O", 0.3447, 0.9123, 0.7987], ["Ta", 0.065, 0.0559, 0.7038], ["O", 0.8436, 0.6925, 0.622], ["Ta", 0.3479, 0.6917, 0.9228], ["O", 0.1512, 0.9963, 0.6719], ["O", 0.2261, 0.3171, 0.9159], ["O", 0.5157, 0.8634, 0.9147], ["O", 0.2602, 0.5123, 0.8123], ["O", 0.6709, 0.3142, 0.9601], ["Ta", 0.8231, 0.6907, 0.7007], ["Ta", 0.0158, 0.8569, 0.9441], ["Ta", 0.8591, 0.9828, 0.8736], ["O", 0.8307, 0.2912, 0.7196], ["O", 0.3719, 0.911, 0.8558], ["Ta", 0.5088, 0.1856, 0.6433], ["O", 0.3701, 0.1483, 0.9649], ["O", 0.0229, 0.4029, 0.8551], ["O", 0.9903, 0.4624, 0.6228], ["O", 0.4693, 0.4464, 0.9607], ["O", 0.1013, 0.0376, 0.9209], ["Zn", 0.7019, 0.3509, 0.7092], ["O", 0.1521, 0.8494, 0.9639], ["O", 0.809, 0.7974, 0.8873], ["O", 0.5119, 0.2204, 0.7225], ["O", 0.5513, 0.9531, 0.7548], ["O", 0.9856, 0.0038, 0.964], ["O", 0.0801, 0.7828, 0.8258], ["O", 0.9829, 0.5293, 0.802], ["O", 0.8553, 0.7189, 0.9623], ["Zn", 0.259, 0.0685, 0.8966], ["O", 0.9652, 0.8755, 0.7175], ["Zn", 0.2816, 0.2788, 0.646], ["O", 0.0176, 0.1686, 0.8788], ["Ta", 0.0386, 0.1666, 0.9354], ["O", 0.2726, 0.4272, 0.6675], ["O", 0.2284, 0.6166, 0.6791], ["Ta", 0.2566, 0.9493, 0.8352], ["O", 0.8433, 0.8329, 0.6647], ["O", 0.6146, 0.9278, 0.8145], ["O", 0.5978, 0.1897, 0.7952], ["O", 0.5313, 0.6794, 0.6672], ["O", 0.4958, 0.0458, 0.6192], ["Ta", 0.0609, 0.4235, 0.8159], ["Ta", 0.438, 0.4186, 0.9236], ["O", 0.9794, 0.3032, 0.9188], ["Zn", 0.5281, 0.8853, 0.8557], ["O", 0.6613, 0.8595, 0.9629], ["Ta", 0.8341, 0.3438, 0.9366], ["O", 0.8287, 0.16, 0.9607], ["O", 0.6202, 0.5243, 0.9063], ["O", 0.4777, 0.692, 0.8592], ["O", 0.8441, 0.0181, 0.9191], ["O", 0.6838, 0.3165, 0.6187], ["O", 0.5401, 0.5275, 0.6199], ["O", 0.4572, 0.3435, 0.7752], ["O", 0.7363, 0.0012, 0.7101], ["O", 0.96, 0.4654, 0.9626], ["Ta", 0.8246, 0.2949, 0.6436], ["O", 0.462, 0.0463, 0.6715], ["Zn", 0.847, 0.0144, 0.6427], ["Zn", 0.4173, 0.3285, 0.7365], ["O", 0.692, 0.8395, 0.622], ["O", 0.1659, 0.3394, 0.6221], ["O", 0.6956, 0.5715, 0.6723]]}, "definitions": "The barrier for holes is the channel's valence edge less the insulator's, and that for electrons is the insulator's conduction edge less the channel's. By our own rule, the glass's valence edge passes over one filled level for every 20 anions, which in oxides usually puts it 0.2 to 0.7 eV under the highest, and with nitrogen can put it further. Its conduction edge passes over up to as many empty levels that are spread over fewer than ten atoms.", "run_times": ["r²SCAN and HSE06 on the channel's crystal (4 atoms): 11 s on 16 vCPUs (Intel Xeon).", "melt, quench and vibrations of the glass with PET-MAD, 6 runs (96 atoms): 1,755 to 1,874 s each on 4 vCPUs (AMD EPYC).", "r²SCAN relaxation of the glass in the DFT code, 6 runs (96 atoms): 202 to 1,377 s each on 16 vCPUs (Intel Xeon).", "levels of the glass in the DFT code, once with HSE06 and twice with dielectric-dependent PBE0, 6 runs (96 atoms): 264 to 570 s each on 16 vCPUs (Intel Xeon).", "melt and quench of the insulator on the channel with PET-MAD, 10 runs (289 atoms): 1,245 to 1,993 s each on 16 vCPUs (AMD EPYC).", "r²SCAN relaxation of the stack in the DFT code, 10 runs (379 atoms): 379 to 1,254 s each on 16 vCPUs (Intel Xeon)."]}